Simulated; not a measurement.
{"formula": "SrNbSi2O7", "space_group": "C2", "property": "effective masses", "method": {"name": "r²SCAN without spin–orbit coupling or phonons, as the bare bands' conductivity masses, averaged over each edge's carriers at 300 K", "program": "The DFT code and BoltzTraP2 26.3.1"}, "notes": ["A carrier's mass is the harmonic mean over directions.", "The distance to the next band is the least at one k-point, among the states within 0.1 eV of the edge.", "A density-of-states mass is that of one band with both spins which would hold as many carriers.", "The moments are held in their order, which a real crystal may have lost at 300 K. Another order, even of nearly the same energy, can halve or double a heavy mass.", "Values are capped at 50 mₑ. A heavier mass is only rough, and the interpolation's noise can make it far too light.", "Coordinates of k are in the reciprocal axes of the conventional cell.", "The remaining notes are on the crystal's structure and ground state.", "r²SCAN can choose the wrong magnetic order, or give one to a crystal that really has none."], "caution": "Some of these results are doubtful; see the notes after them.", "values": {"electron_mass_mₑ": 6.0, "electron_masses_by_direction_mₑ": {"at 17° from the normal to the ab plane": 3.7, "along b": 6.2, "at 17° from a": 16}, "electron_density_of_states_mass_mₑ": 3.6, "effective_density_of_conduction_states_at_300_K_per_cm3": 1.7e+20, "conduction_bottom_at": "zone-boundary point k = (0, 1, 0)", "distance_to_the_next_conduction_band_of_its_spin_eV": 0.16, "distance_to_the_conduction_bottom_of_the_other_spin_eV": 0.49, "hole_mass_mₑ": 21, "hole_masses_by_direction_mₑ": {"at 25° from [101]": 9.8, "along b": 35, "at 3° from [10−1]": "over 50"}, "hole_density_of_states_mass_mₑ": 14, "effective_density_of_valence_states_at_300_K_per_cm3": 1.3e+21, "valence_top_at": "zone-boundary point k = (0, 1, 0.5)", "distance_to_the_next_valence_band_of_its_spin_eV": "over 3", "distance_to_the_valence_top_of_the_other_spin_eV": "over 3"}, "structure": {"cell": {"a": 6.96, "b": 8.612, "c": 4.672, "beta": 98.6}, "sites": [["Sr", "2a", 0, 0, 0], ["Nb", "2a", 0, 0.6016, 0], ["Si", "4c", 0.2109, 0.2758, 0.4279], ["O", "2b", 0, 0.2056, 0.5], ["O", "4c", 0.1387, 0.7821, 0.2772], ["O", "4c", 0.1763, 0.4358, 0.2456], ["O", "4c", 0.2134, 0.6403, 0.7779]], "relaxed_in": "r²SCAN", "starting_structure": "a calculated one from the Alexandria database"}, "ground_state": {"method": "r²SCAN", "program": "dft", "energy_above_hull_meV_per_atom": 65, "magnetic_order": "ferromagnetic", "kind_of_order_is_decided_in_this_method": false}, "notes_on_the_results": {"notes": ["Holes, whose edge lies at the zone-boundary point k = (0, 1, 0.5): 9.83 mₑ at 25° from [101], 35.1 along b and 62 at 3° from [10−1], with a harmonic mean of 20.5. Their density-of-states mass, that of one band with both spins which would hold as many carriers as all their valleys do, is 14.2 mₑ. At the edge's own wavevector, the next band of its spin lies 3.52 eV lower. Among the states within 0.1 eV of the edge, that vertical distance falls to about 3.27 eV. The other spin's edge lies about 3.33 eV lower.", "The gap of these bands, 0.89 eV, is well under HSE06's, 2.25, so their edges may be other states than the real ones, or have other shapes.", "The remaining notes are on the crystal's structure and ground state.", "The magnetic order is undecided, since the lowest states are too close to rank with confidence.", "The gap depends on the order: in r²SCAN and on the same k-points, another state, with opposed spins and no net moment, has a gap that is 0.08 eV wider.", "Without a U, the gap in r²SCAN of a compound with moments on an open d shell can be several times too narrow."], "on_the_method": {"known_error": "We have no test on magnets or on bands as narrow as its electrons' and holes', whose masses depend strongly on the functional, and whose real carriers often hop as small polarons."}}, "run_times": {"this_property": ["r²SCAN single point with band energies, 4 runs (11 atoms, 288 k-points, spin-polarised): from 18 s (bands at 114 k-points) to 26 s (bands at 320 k-points) on 16 vCPUs (AMD EPYC), summing to 93 s.", "BoltzTraP2, band interpolation and Boltzmann transport (11 atoms, 4 bands, 375 irreducible k-points): 6 s on 4 vCPUs (Intel Xeon).", "Together these used 25 vCPU-minutes."]}}